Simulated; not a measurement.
{"formula": "C18H8B2N4S4", "space_group": "P-1", "property": "refractive index and optical absorption", "method": {"name": "r²SCAN+rVV10 by independent particles, moved to HSE06's gap, without excitons, local fields, phonons or spin–orbit coupling", "program": "dft", "known_error": "In our tests on three crystals of molecules or rare-gas atoms the refractive index was 6 to 9% too high, partly because their relaxed cells are denser than the measured ones."}, "notes": ["Local fields, which are strong in a molecule or a molecular ion, would lower the index most along its bonds, and can halve the birefringence.", "The onsets rest on HSE06's gap, which is too narrow in such crystals, and leave out excitons, which lower a real edge and so take back much of that error, or reverse it. In our two tests, that gap lay 0.3 and 0.4 eV above the measured edge of absorption.", "Coordinates of k are in the reciprocal axes of the conventional cell."], "caution": "The crystal's structure or ground state is in some doubt; see the notes after the results.", "values": {"refractive_index_at_long_wavelengths": 2.09, "electronic_permittivity": 4.41, "refractive_index_at_589_nm": 1.84, "refractive_index_at_589_nm_by_polarisation": {"at 5° from c": 0.94, "nearly perpendicular to the bc plane": 2.21, "at 13° from b": 2.35}, "birefringence_at_long_wavelengths": 0.466, "birefringence_at_589_nm": 1.407, "abbe_number": null, "onset_of_direct_absorption_at_1_per_μm_eV": 1.75, "onset_above_band_gap_eV": 0.15, "onset_of_direct_absorption_at_10_per_μm_eV": 1.87, "direct_absorption_at_589_nm_per_μm": 13, "efficiency_of_an_ideal_solar_cell_0.5_μm_thick_by_direct_absorption_percent": 20.1}, "structure": {"cell": {"a": 6.769, "b": 7.12, "c": 10.568, "alpha": 80.98, "beta": 79.33, "gamma": 63.98}, "sites": [["C", "2i", 0.0079, 0.2767, 0.2275], ["C", "2i", 0.0536, 0.9397, 0.337], ["C", "2i", 0.113, 0.9552, 0.002], ["C", "2i", 0.145, 0.079, 0.2782], ["C", "2i", 0.1744, 0.0023, 0.6591], ["C", "2i", 0.2185, 0.665, 0.7672], ["C", "2i", 0.2201, 0.7486, 0.0592], ["C", "2i", 0.2394, 0.07, 0.9486], ["C", "2i", 0.31, 0.8044, 0.7121], ["H", "2i", 0.0788, 0.3851, 0.183], ["H", "2i", 0.3217, 0.0311, 0.2732], ["H", "2i", 0.3244, 0.5108, 0.8069], ["H", "2i", 0.4862, 0.7578, 0.7092], ["B", "2i", 0.0134, 0.3861, 0.5408], ["N", "2i", 0.3, 0.5794, 0.1072], ["N", "2i", 0.3379, 0.1677, 0.9043], ["S", "2i", 0.2097, 0.6917, 0.408], ["S", "2i", 0.2718, 0.1886, 0.5865]], "relaxed_in": "r²SCAN+rVV10", "starting_structure": "a measured one from the Crystallography Open Database"}, "ground_state": {"method": "r²SCAN+rVV10", "program": "dft", "energy_above_hull_meV_per_atom": 424, "magnetic_order": "none"}, "notes_on_the_results": {"notes": ["Every transition is moved up by 0.53 eV, which makes the least direct gap 1.75 eV, as in HSE06. The band gap in HSE06 is 1.60 eV, and without phonons nothing is absorbed between the two.", "The transition across r²SCAN+rVV10's least direct gap, at a point near k = (−0.1, 0.13, 0.15), is weak: its Kane energy 2|p|²/m is 0.11 eV, as a mean over polarisations. The first transition at that point whose mean Kane energy is 1 eV or more lies 1.78 eV higher.", "Some polarisation reaches 1 per μm at 1.75 eV, but from 2.53 to 3.25 eV none does, and only at 3.38 eV do they all. The first polarisation lies at 12° from c and the last nearly perpendicular to the ab plane, 15° apart. In between, the strongest absorption falls back to 0.00 per μm, at 2.94 eV.", "Up to 9 eV, the mean ε₂, smoothed by 0.1 eV, has peaks of 3.2 at 1.9 eV, 6.3 at 3.5 eV, 5.7 at 5.4 eV and 2.5 at 7.2 eV.", "Light of 589 nm lies above the direct gap, so the index there is the real part of a complex one, which we haven't tested and which can change fast with the wavelength. The mean index doesn't rise from 656 nm to 486, where it is 2.57 and 1.77, so it has no Abbe number.", "The mean indices, the absorption, its onsets and the efficiency are from n and k averaged over the three principal polarisations, whose permittivities are the eigenvalues of the complex tensor. The electronic permittivity is the mean of those eigenvalues in the static limit, and so needn't be the mean index squared. At 589 nm the three polarisations have indices of 0.95, 2.21 and 2.34, and coefficients 4πk/λ of 39, 0.25 and 0.43 per μm. The onsets that are given for single polarisations are for linear ones, which needn't be these. Where the polarisations differ much, a real film or powder can be far from their mean, depending on its grains' size and orientation. Strong transitions at lower photon energies push at least one polarisation's ε₁ near or below zero there. Local fields and those transitions' lifetimes would move and weaken that resonance, so the values at this wavelength are only rough.", "Sunlight (AM1.5G) offers 25.5 mA/cm² above the band gap of 1.60 eV, of which a film 500 nm thick on a mirror, with no reflection at its front, absorbs 16.9 by direct transitions. With only the radiative loss of a perfect absorber with that gap, a film's efficiency would be 20.1%.", "The remaining notes are on the crystal's structure and ground state.", "In our tests on crystals of molecules, so narrow a gap in r²SCAN+rVV10 was typically 25 to 40% narrower than HSE06's, which may itself be too narrow."]}, "run_times": {"this_property": ["HSE06 single point with band energies (36 atoms, 32 k-points, bands at 2 k-points): 27 s on 32 vCPUs (Intel Xeon).", "r²SCAN+rVV10 single point with independent-particle optics (36 atoms, 48 k-points, 165 bands, k·p interpolation between the k-points): 32 s on 16 vCPUs (AMD EPYC).", "r²SCAN+rVV10 single point with independent-particle optics (36 atoms, 48 k-points, 1 k-point for the optics, 45 empty bands): 23 s on 16 vCPUs (AMD EPYC).", "Together these used 29 vCPU-minutes."]}}